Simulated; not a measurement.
{"formula": "RuAs", "space_group": "Pnma", "property": "vacancy", "of": {"defect": "As vacancy", "charge": 0}, "method": {"name": "r²SCAN supercell, relaxed in a fixed cell", "program": "dft", "known_error": "In 25 pure metals the vacancy's energy was 0.3 eV from the measured one on average and up to 1.1 eV off; no alloy or metallic compound was checked, and of magnetic compounds only two oxides, whose O vacancies were 0.3 and 0.9 eV too high."}, "notes": ["The remaining notes are on the crystal's structure and ground state.", "r²SCAN can give a metal moments that are too large, or that the real one lacks, and can choose the wrong order."], "caution": "The crystal's structure or ground state is in some doubt; see the notes after the results.", "structure": {"cell": {"a": 5.735, "b": 3.345, "c": 6.346}, "sites": [["Ru", "4c", 0.0028, 0.25, 0.2044], ["As", "4c", 0.3037, 0.25, 0.9304]], "relaxed_in": "r²SCAN", "starting_structure": "a calculated one from the Materials Project"}, "values": {"formation_energy_with_its_atom_put_in_its_element_eV": null, "element_as": null, "change_of_net_moment_muB": null}, "ground_state": {"method": "r²SCAN", "program": "dft", "energy_above_hull_meV_per_atom": 32, "magnetic_order": "antiferromagnetic"}, "notes_on_the_results": {"notes": ["Its energy isn't settled. It changes the moments of atoms over 5.1 Å away by up to 0.3 μB, so the supercell has left the crystal's magnetic state. In a supercell of 64 atoms that repeats every 10.9 Å, the calculation gave 3.23 eV for the vacancy, against black As (space group Cmce, not its usual form). The cell's net moment changed by 0.16 μB. A lone vacancy's energy in this crystal may be very different, so nothing here counts as a value. A learned potential (PET-OMat) gave DFT its first guess.", "The remaining notes are on the crystal's structure and ground state.", "The ground state leaves out spin–orbit coupling, which is strong on Ru, and can change or remove the moments, and with them the order and any gap."]}, "run_times": {"this_property": ["The learned potential PET-OMat, relaxations of a supercell with a vacancy (63 atoms, 1 defect position): 44 s on 16 vCPUs (Intel Xeon).", "r²SCAN relaxation in a fixed cell, 2 runs (16 k-points, spin-polarised): 2.2 min (64 atoms, 7 steps) and 3.7 min (63 atoms, 8 steps) on 16 vCPUs.", "r²SCAN single point, 3 runs (spin-polarised): from 41 s (8 atoms, 1,536 k-points) to 25 min (63 atoms, 192 k-points) on 16 vCPUs (Intel Xeon), summing to 28 min.", "r²SCAN single point (8 atoms, 128 k-points, spin-polarised): 11 s on 4 vCPUs (Intel Xeon).", "Together these used 9.2 vCPU-hours.", "Its runs, timed or not, include those on the perfect crystal, but not any shared ones behind its element's energy."]}}